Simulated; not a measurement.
{"formula": "ScRh2Ga3", "space_group": "Cmcm", "property": "electric field gradients and quadrupole couplings", "method": {"name": "r²SCAN", "program": "dft", "known_error": "In our tests on 74 crystals, 83 quadrupole couplings of various elements lay typically 10% from the measured ones, and within 25% four times in five, though small ones can be far off."}, "notes": ["The gradients are for atoms at rest. Vzz is the tensor's principal value of largest size. A coupling is the size of eQVzz/h, for the isotope's tabulated quadrupole moment Q (Stone, IAEA, INDC(NDS)-0833, 2021). A site's number counts its element's sites in the structure's order."], "caution": "Some of these results are doubtful; see the notes after them.", "structure": {"cell": {"a": 8.946, "b": 7.813, "c": 5.601}, "sites": [["Sc", "4c", 0, 0.1173, 0.25], ["Rh", "8e", 0.2683, 0, 0], ["Ga", "4c", 0, 0.4879, 0.25], ["Ga", "8g", 0.1588, 0.7722, 0.25]], "relaxed_in": "r²SCAN", "starting_structure": "a guess, made by putting other elements into a known structure and scaling its cell"}, "values": {"sites": {"Sc": {"Vzz_1e21_V_per_m2": -3.43, "asymmetry": 0.6, "isotope": "45Sc", "quadrupole_coupling_size_MHz": 18.2, "highest_NQR_line_MHz": 3.76}, "Rh": {"Vzz_1e21_V_per_m2": -5.17, "asymmetry": 0.55}, "Ga1": {"Vzz_1e21_V_per_m2": -10.2, "asymmetry": 0.91, "Vzz_axis": "along a", "isotope": "69Ga", "quadrupole_coupling_size_MHz": 42.1, "highest_NQR_line_MHz": 23.8}, "Ga2": {"Vzz_1e21_V_per_m2": -7.3, "asymmetry": 0.38, "Vzz_axis": "at 40° to its shortest bond (to Rh)", "isotope": "69Ga", "quadrupole_coupling_size_MHz": 30.2, "highest_NQR_line_MHz": 15.5}}}, "ground_state": {"method": "r²SCAN", "program": "dft", "energy_above_hull_meV_per_atom": 97, "magnetic_order": "none"}, "notes_on_the_results": {"notes": ["By Löwdin's projections, Ga1's p orbital along the axis of Vzz holds 0.83 electrons, and the two across it 0.69 each on average; Ga2's p orbital along the axis of Vzz holds 0.81 electrons, and the two across it 0.73 each on average. These counts move charge from anions to cations, so they compare only between sites with like neighbours, and to about 0.03 electron. So small an imbalance says little about the gradient.", "At Sc and Rh, a coarser mesh of k-points may change the gradient by up to a quarter, or by 0.04 × 10²¹ V/m² where it is small.", "Where the asymmetry is near 1, Vzz's sign and axis say little."]}, "run_times": {"this_property": ["r²SCAN single point with electric field gradients, 2 runs (12 atoms): 17 s (500 k-points) and 26 s (960 k-points) on 16 vCPUs.", "r²SCAN single point (12 atoms, 500 k-points): 22 s on 16 vCPUs (AMD EPYC).", "Together these used 17 vCPU-minutes."]}}